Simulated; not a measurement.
{"formula": "NaSnSbTe3", "space_group": "P3m1", "property": "orbital make-up of the electronic states", "method": {"name": "r²SCAN+rVV10, with Löwdin's projections of the states", "program": "our DFT code", "known_error": "In our tests on 61 crystals, our DFT code and VASP agreed within 0.05 eV on a centre and 1 point on a share nine times in ten, but another choice of orbitals often changes a share by 10 to 60% of itself, and typically moves a centre by 0.1 eV, or by 0.3 for an early metal's d and 0.7 for a metal's p."}, "notes": ["Our DFT code projects the states on free atoms' orbitals, made orthogonal by Löwdin's method, and our own script averages over energy, so counts and shares are approximate.", "A shell's centre is the mean energy of the middle 80% of its filled states, over all its element's atoms, and its marks are the means around their 10% and 90% points. Its count includes its share of the bonds, so a formally empty shell has one too.", "Energies are from the valence-band top, and states are counted down to −17 eV. A shell may have gaps between its marks, so its centre is a mean and needn't be a level. Weight in a distant band can pull a mark far out, and the centre too.", "The shares of the highest filled and the lowest empty state are means over any states that are degenerate with them. Those within 0.3 eV can differ, since a flatter band nearby can outweigh that state.", "The rest of the states lies in shells that aren't named, such as most elements' outer s, or in no orbital, as between the atoms. Most metals' empty p shells aren't projected on, so their neighbours' counts and shares take in part of that weight.", "These states are calculated without spin–orbit coupling, which would split Sb 5p, Sn 5p and Te 5p, and could mix or swap the make-up of the band edges.", "The remaining notes are on the crystal's structure and ground state.", "The ground state's two gaps alone don't show whether spin–orbit coupling has inverted the bands.", "Without spin–orbit coupling, a narrow gap in r²SCAN+rVV10 of a compound of Sb, Te, Hg or Tl can be too wide as well as too narrow.", "With spin–orbit coupling a gap in r²SCAN+rVV10 is usually too narrow, unless the bands are inverted, so it needn't be nearer the real one than the gap without."], "structure": {"cell": {"a": 4.401, "c": 11.261}, "sites": [["Na", "1a", 0, 0, 0], ["Sn", "1b", "1/3", "2/3", 0.3245], ["Sb", "1c", "2/3", "1/3", 0.6669], ["Te", "1a", 0, 0, 0.5115], ["Te", "1b", "1/3", "2/3", 0.8232], ["Te", "1c", "2/3", "1/3", 0.1755]], "relaxed_in": "r²SCAN+rVV10", "starting_structure": "a calculated one, made by putting other elements into a structure from the Materials Project or the Crystallography Open Database and relaxing it with the learned potential PET-OMat"}, "values": {"filled_shells": {"Sn 5s": {"electrons_per_atom": 1.9, "centre_eV": -6.01, "lower_mark_eV": -9.3, "upper_mark_eV": -0.6}, "Sn 5p": {"electrons_per_atom": 2.0, "centre_eV": null, "lower_mark_eV": null, "upper_mark_eV": -1.6}, "Sb 5s": {"electrons_per_atom": 1.9, "centre_eV": -8.84, "lower_mark_eV": -12.3, "upper_mark_eV": -1.7}, "Sb 5p": {"electrons_per_atom": 2.7, "centre_eV": null, "lower_mark_eV": null, "upper_mark_eV": -2.0}, "Te 5s": {"electrons_per_atom": 1.8, "centre_eV": -11.12, "lower_mark_eV": -12.2, "upper_mark_eV": -7.6}, "Te 5p": {"electrons_per_atom": 4.5, "centre_eV": -2.52, "lower_mark_eV": -5.4, "upper_mark_eV": -0.8}}, "shares_within_0.3_eV_of_the_valence_band_top_percent": {"Te 5p": 67, "Sn 5s": 16, "Sb 5p": 5, "Sb 5s": 4, "Sn 5p": 3, "Te 5s": 2, "the rest": 3}, "shares_within_0.3_eV_of_the_conduction_band_bottom_percent": {"Sb 5p": 47, "Te 5p": 21, "Sn 5p": 12, "Te 5s": 12, "Sn 5s": 2, "the rest": 5}, "shares_of_the_highest_filled_state_percent": {"Te 5p": 63, "Sn 5s": 19, "Sb 5s": 7, "Sb 5p": 3, "Te 5s": 3, "Sn 5p": 1, "the rest": 4}, "shares_of_the_lowest_empty_state_percent": {"Sb 5p": 50, "Te 5s": 20, "Sn 5p": 14, "Te 5p": 9, "Sn 5s": 1, "the rest": 6}}, "ground_state": {"method": "r²SCAN+rVV10", "program": "our DFT code", "energy_above_hull_meV_per_atom": 0, "magnetic_order": "none"}, "notes_on_the_results": {"notes": ["Part of Sn 5p lies far down, among the s bands, which pull its lower mark down to −10.7 eV, and can pull its centre too, which comes out at −3.77 eV, so neither is given as a value.", "Part of Sb 5p lies far down, among the s bands, which pull its lower mark down to −9.1 eV, and can pull its centre too, which comes out at −3.93 eV, so neither is given as a value."]}, "run_times": {"this_property": ["Our DFT code, r²SCAN+rVV10 single point with density of states (6 atoms, 192 k-points, 1,125-point k-mesh for the density of states): 20 s on 16 vCPUs (Intel Xeon)."]}}